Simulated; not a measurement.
{"formula": "CoPdO2", "space_group": "R-3m", "property": "Raman spectrum", "method": {"name": "harmonic modes at Γ, from force constants by perturbation theory in r²SCAN+U", "program": "The DFT code, with our own scripts for the modes and their symmetries", "known_error": "In our tests on 8 metals, half of 23 measured Raman lines were met within 2.1%, but three were 13 to 15% off."}, "notes": ["The lines' areas aren't calculated.", "The k-points can move a metal's low modes far: in our tests a denser mesh raised one by half in one metal, and made a large imaginary one real in another."], "caution": "Some of these results are doubtful; see the notes after them.", "values": {"lines_allowed_by_symmetry": 2, "strongest_line_cm-1": null, "strongest_line_percent_of_area": null, "strongest_line_efficiency_1e-9_per_cm_per_sr": null, "total_efficiency_1e-9_per_cm_per_sr": null, "lines": [{"frequency_cm-1": 532, "symmetry": "Eg", "kinetic_energy_and_motion": "O 100%; stretches Co–O"}, {"frequency_cm-1": 719, "symmetry": "A1g", "kinetic_energy_and_motion": "O 100%; stretches Pd–O and Co–O"}], "optical_modes_by_where_symmetry_allows_them": {"Raman": "A1g + Eg", "infrared": "2A2u + 2Eu"}}, "structure": {"cell": {"a": 2.829, "c": 17.763}, "sites": [["Co", "3a", 0, 0, 0], ["Pd", "3b", 0, 0, 0.5], ["O", "6c", 0, 0, 0.3877]], "relaxed_in": "r²SCAN+U (U = 2.3 eV on Co)", "starting_structure": "a calculated one from the Materials Project"}, "measured": ["The measured highest infrared-active phonon that isn't an LO mode is 730 cm⁻¹, by polarised infrared reflectance, on a single crystal (Seo et al., arXiv:2304.04432, 2023).", "A measured frequency includes anharmonicity, which a harmonic one leaves out, and a mode that the measurement doesn't see can lie higher."], "ground_state": {"method": "r²SCAN+U", "program": "dft", "energy_above_hull_meV_per_atom": 0, "magnetic_order": "none"}, "notes_on_the_results": {"notes": ["In r²SCAN+U the crystal has no gap, so any laser would be in resonance.", "A separate calculation of its harmonic spectrum, by frozen waves, found no imaginary mode at its own wavevectors.", "The remaining notes are on the crystal's structure and ground state.", "The crystal comes out as a metal with its U, which suits insulators: a U favours moments, and an order of charges or orbitals that would open a gap can be missed."]}, "run_times": {"this_property": ["r²SCAN+U DFPT Γ-point phonons with their ground state (4 atoms, 6,125 k-points): 12 min on 16 vCPUs (AMD EPYC)."]}}